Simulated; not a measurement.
{"material": "amorphous Ti₈₄Si₉Nb₇ oxide", "family": "optical oxide films and glasses", "design": {"base": "Ti", "second": "Nb", "second_percent": 7, "third": "Si", "third_percent": 9, "fourth": null, "fourth_percent": 0}, "nominal_atomic_percent": {"Nb": 2.31, "O": 67.05, "Si": 2.97, "Ti": 27.68}, "method": "One cell of this glass, which learned potentials quenched from the melt and DFT then relaxed. One cell's values scatter about the glass's. Springs kept the hot anions from pairing. So fast a quench leaves more disorder than a real glass has, and the composition may really crystallise or unmix. VASP then calculated the cells in r²SCAN+rVV10 at one k-point, without spin. A cell counts as relaxed if no force is over 0.15 eV/Å. A learned potential proposes how the ions follow a strain or a field, and directions in which it slides are pinned. That can leave one cell's modulus a fifth too high. The moduli are Voigt's averages, an upper bound. Neighbours are counted within 1.32 times the cation's usual distance to its three nearest anions, and their means are over the cations. The mean bond length averages each kind of bond's median. The formation energy is from the elements' crystals and molecules, whose runs had their own cutoff and k-meshes, with no correction. The electrons' responses are plain r²SCAN's. The spectrum is of independent electrons on a finer mesh, with the empty bands raised by HSE06's shift. Tauc's line is fitted where α is 30,000 to 200,000 per cm, and no gap is given where it ends well below the cells' lowest transitions. The index is at 633 nm, from ε∞ in a finite field, with that spectrum's dispersion.", "check_against_measurements": {"summary": "Against measurements on dense films and bulk glasses of oxides and oxynitrides, this method's mean error, and its root-mean-square error in a change, were: density 1% low and 5% (45 cases); Young's modulus 18% low and 21% (29 cases); index 1% high and 3% (34 cases); dielectric constant κ 3% low and 37% (76 cases); Tauc gap 13% low and 23% (31 cases, and 1 with no value). Over amorphous materials of all sorts, they were 1% high and 2% for 50 bond lengths, and 1% high and 13% for 53 coordination numbers. No formation energy or thermal conductivity was compared.", "properties": {"density": {"bar": "met", "least_change_taken_as_resolved": "12%"}, "Young's modulus": {"bar": "missed, with an error in a change of 21% (23% among films), against a bar of 11% and 64% for predicting no change", "least_change_taken_as_resolved": "26%"}, "refractive index": {"bar": "missed, with an error in a change of 4.1% among films, against a bar of 3.5% and 19% for predicting no change", "least_change_taken_as_resolved": "7%"}, "dielectric constant κ": {"bar": "missed, with an error in a change of 37% (45% among films), against a bar of 15% and 90% for predicting no change", "least_change_taken_as_resolved": "57%"}, "Tauc gap": {"bar": "missed, with an error in a change of 23%, against a bar of 9% and 39% for predicting no change", "least_change_taken_as_resolved": "26%"}, "mean bond length": {"bar": "missed, with an error in a change of 2.7% among films, against a bar of 2% and 22% for predicting no change", "least_change_taken_as_resolved": "4%"}, "mean coordination number": {"bar": "missed, with an error in a change of 13% (15% among films), against a bar of 10% and 69% for predicting no change", "least_change_taken_as_resolved": "17%"}}}, "atoms_in_the_cell": {"Nb": 4, "O": 68, "Si": 2, "Ti": 27}, "density_g_per_cm3": 3.983, "youngs_modulus_gpa": 117.774, "mean_coordination": 5.485, "mean_bond_length_angstrom": 1.921, "formation_energy_ev_per_atom": -3.197, "bulk_modulus_gpa": 97.314, "shear_modulus_gpa": 45.358, "failures": [], "structure_from_the_learned_potential": {"cubic_cell_side_angstrom": 10.569, "positions_angstrom": {"Nb": [[5.905, 3.133, 6.357], [0.401, 0.689, 7.313], [3.837, 6.421, 7.132], [10.225, 9.343, 2.189]], "O": [[6.386, 10.363, 7.762], [2.231, 3.527, 9.754], [1.923, 5.359, 4.371], [3.466, 2.13, 2.684], [10.175, 8.034, 3.583], [3.372, 8.533, 10.362], [4.148, 9.749, 2.371], [4.456, 6.131, 8.936], [9.86, 5.416, 3.631], [10.178, 6.837, 6.005], [0.562, 0.533, 2.966], [0.824, 8.427, 9.468], [0.514, 0.334, 9.355], [5.681, 7.037, 3.472], [6.419, 4.18, 9.614], [5.882, 1.286, 2.529], [7.847, 9.279, 9.87], [8.852, 10.461, 3.225], [3.194, 0.262, 9.166], [5.512, 7.286, 0.865], [7.517, 0.982, 4.825], [4.163, 5.273, 1.159], [1.331, 9.14, 1.475], [6.209, 3.811, 1.915], [4.793, 2.059, 5.175], [8.741, 2.779, 2.993], [3.814, 8.431, 7.657], [1.866, 1.916, 7.701], [7.067, 9.302, 1.975], [9.237, 8.044, 8.244], [0.22, 5.591, 8.657], [3.965, 10.505, 6.671], [0.321, 4.105, 6.202], [2.042, 7.241, 6.879], [2.452, 2.923, 5.186], [0.479, 2.803, 3.624], [7.209, 2.173, 7.194], [7.727, 6.48, 9.638], [6.719, 7.102, 7.165], [8.219, 4.73, 7.488], [2.801, 4.865, 6.811], [7.723, 9.139, 6.177], [5.761, 8.417, 9.094], [9.904, 4.942, 0.739], [9.623, 10.514, 0.631], [3.112, 7.121, 2.587], [5.488, 4.834, 7.045], [7.619, 6.007, 1.845], [0.725, 9.336, 7.108], [2.03, 6.222, 0.041], [1.588, 4.236, 1.854], [1.727, 0.414, 5.797], [2.836, 8.793, 4.664], [4.329, 2.438, 7.679], [10.02, 2.673, 8.671], [4.633, 2.235, 10.561], [2.393, 0.812, 0.906], [0.137, 2.475, 0.976], [7.989, 6.913, 4.616], [7.955, 2.067, 0.05], [5.309, 10.426, 0.044], [9.729, 1.269, 5.916], [6.556, 3.67, 4.668], [9.564, 8.012, 0.817], [4.706, 7.022, 5.617], [5.836, 9.304, 4.42], [4.416, 4.631, 3.518], [9.107, 0.061, 8.032]], "Si": [[9.599, 6.786, 4.481], [1.823, 4.332, 5.612]], "Ti": [[9.757, 9.376, 9.588], [1.147, 4.751, 10.514], [6.839, 5.499, 8.345], [3.141, 1.608, 6.241], [6.333, 8.984, 0.346], [6.562, 7.726, 5.29], [8.742, 6.388, 0.563], [2.005, 9.641, 10.36], [7.845, 0.475, 6.57], [2.859, 5.334, 2.784], [4.236, 0.741, 1.484], [3.302, 2.172, 9.179], [5.305, 3.003, 3.471], [10.05, 3.983, 2.549], [6.862, 10.464, 3.366], [9.592, 1.471, 3.961], [4.154, 8.321, 3.52], [6.356, 2.948, 0.283], [0.299, 7.381, 7.616], [7.368, 8.646, 8.073], [3.883, 6.716, 0.002], [5.782, 5.823, 2.136], [9.956, 4.23, 7.735], [9.689, 1.656, 10.317], [4.716, 9.858, 8.475], [1.625, 1.963, 2.25], [2.562, 9.215, 6.352]]}}, "structure_relaxed_by_dft": {"cubic_cell_side_angstrom": 10.539, "positions_angstrom": {"Nb": [[5.888, 3.115, 6.35], [0.391, 0.706, 7.292], [3.861, 6.416, 7.105], [10.181, 9.321, 2.19]], "O": [[6.357, 10.338, 7.769], [2.235, 3.536, 9.706], [1.915, 5.377, 4.344], [3.462, 2.125, 2.672], [10.148, 8.019, 3.591], [3.391, 8.519, 10.315], [4.157, 9.707, 2.367], [4.468, 6.108, 8.917], [9.845, 5.403, 3.612], [10.168, 6.789, 6.002], [0.551, 0.55, 2.935], [0.823, 8.379, 9.434], [0.524, 0.328, 9.336], [5.702, 7.017, 3.457], [6.367, 4.169, 9.583], [5.872, 1.278, 2.515], [7.829, 9.254, 9.842], [8.831, 10.434, 3.257], [3.181, 0.262, 9.144], [5.502, 7.259, 0.876], [7.412, 0.97, 4.849], [4.179, 5.231, 1.135], [1.319, 9.113, 1.456], [6.195, 3.789, 1.907], [4.789, 2.032, 5.155], [8.714, 2.77, 2.988], [3.81, 8.393, 7.632], [1.872, 1.907, 7.678], [7.076, 9.244, 1.993], [9.203, 8.008, 8.219], [0.212, 5.546, 8.646], [3.939, 10.476, 6.666], [0.304, 4.081, 6.161], [2.038, 7.244, 6.874], [2.477, 2.961, 5.176], [0.492, 2.811, 3.606], [7.202, 2.178, 7.21], [7.668, 6.489, 9.624], [6.647, 7.087, 7.149], [8.173, 4.726, 7.477], [2.765, 4.893, 6.812], [7.694, 9.117, 6.175], [5.744, 8.382, 9.096], [9.884, 4.926, 0.731], [9.573, 10.488, 0.628], [3.152, 7.087, 2.549], [5.462, 4.835, 6.993], [7.611, 5.967, 1.843], [0.71, 9.324, 7.093], [2.031, 6.217, 0.071], [1.601, 4.193, 1.826], [1.689, 0.447, 5.746], [2.81, 8.777, 4.643], [4.333, 2.446, 7.648], [10.003, 2.627, 8.593], [4.606, 2.226, 10.538], [2.399, 0.817, 0.892], [0.125, 2.468, 0.958], [7.973, 6.874, 4.629], [7.934, 2.084, 0.038], [5.323, 10.405, 0.052], [9.671, 1.266, 5.899], [6.55, 3.653, 4.658], [9.521, 7.996, 0.825], [4.659, 7.025, 5.544], [5.803, 9.272, 4.423], [4.404, 4.608, 3.511], [9.081, 0.067, 8.043]], "Si": [[9.583, 6.759, 4.482], [1.812, 4.356, 5.593]], "Ti": [[9.728, 9.35, 9.545], [1.142, 4.751, 10.457], [6.791, 5.496, 8.334], [3.122, 1.598, 6.197], [6.332, 8.947, 0.363], [6.535, 7.689, 5.274], [8.719, 6.37, 0.556], [2.007, 9.613, 10.328], [7.806, 0.48, 6.561], [2.858, 5.304, 2.762], [4.235, 0.728, 1.472], [3.298, 2.177, 9.138], [5.301, 2.974, 3.471], [10.013, 3.974, 2.526], [6.842, 10.424, 3.373], [9.608, 1.48, 3.946], [4.155, 8.283, 3.528], [6.324, 2.934, 0.28], [0.314, 7.348, 7.62], [7.343, 8.617, 8.059], [3.887, 6.697, 0.011], [5.771, 5.792, 2.136], [9.909, 4.207, 7.69], [9.657, 1.644, 10.266], [4.696, 9.817, 8.475], [1.638, 1.983, 2.216], [2.538, 9.192, 6.334]]}}, "run_times": ["melt and quench on the learned potential PET-MAD-S 1.6 (with VASP's single points, to correct its pressure), 6 runs (97 to 101 atoms): 8,359 to 9,121 s each on 4 vCPUs (AMD EPYC).", "r²SCAN+rVV10 relaxation in VASP, 6 runs (97 to 101 atoms): 606 to 5,311 s each on 16 vCPUs (AMD EPYC, Intel Xeon).", "r²SCAN response to a field in VASP, 4 runs (97 to 100 atoms): 1,933 to 2,240 s each on 16 vCPUs (AMD EPYC).", "r²SCAN+rVV10 force constants in VASP, 4 runs (97 to 100 atoms): 560 to 2,100 s each on 16 vCPUs (AMD EPYC, Intel Xeon).", "r²SCAN+rVV10 elastic constants in VASP, 6 runs (97 to 101 atoms): 1,659 to 3,658 s each on 16 vCPUs (AMD EPYC, Intel Xeon).", "HSE06 levels in VASP, 4 runs (97 to 100 atoms): 181 to 330 s each on 16 vCPUs (AMD EPYC, Intel Xeon).", "r²SCAN optical spectrum in VASP, 4 runs (97 to 100 atoms): 592 to 929 s each on 16 vCPUs (AMD EPYC, Intel Xeon)."]}